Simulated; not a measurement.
{"formula": "MgAu8Ge2", "space_group": "C2/m", "property": "relaxed structure and formation energy", "method": {"name": "r²SCAN", "program": "dft", "known_error": "On alloys and other crystals with few anions or none in our tests, it missed measured formation enthalpies by 0.05 eV per atom and volumes by 1.5% on average. Its competing phases and elements may have used any of our builds. Put on one zero, their energies agreed within 0.13 meV per atom in nine of ten, but about one magnetic run in fifty ended in another state."}, "notes": ["DFT took every step of the relaxation. No distortion of lower symmetry was looked for, except any that an order of spins or orbitals brings, so the crystal may be unstable against one.", "The values with spin–orbit coupling rest on a further run, with no atom moved. All the others leave it out.", "The hull is built from a list of measured and predicted phases of these elements, in the same method. Most of those were relaxed by a learned potential and then loosely by DFT, which in a few left the potential's cell as it was.", "In our tests the cohesive energies of 22 transition metals missed by 0.4 eV per atom on average, and a compound carries its elements' errors in proportion.", "The states at the Fermi level are averaged over about 0.1 eV.", "A label such as Au1 counts that element's sites, in the structure's order.", "The formation energy is relative to hcp Mg, fcc Au and diamond Ge.", "Our list of phases has no other structure of this formula, so none was compared."], "caution": "Some of these results are doubtful; see the notes after them.", "structure": {"cell": {"a": 15.734, "b": 3.72, "c": 7.175, "beta": 106}, "sites": [["Mg", "2a", 0, 0, 0], ["Au", "4i", 0.1245, 0, 0.3918], ["Au", "4i", 0.1568, 0, 0.8241], ["Au", "4i", 0.3582, 0, 0.8994], ["Au", "4i", 0.4868, 0, 0.2925], ["Ge", "4i", 0.2863, 0, 0.3561]], "relaxed_in": "r²SCAN", "before_relaxation": {"source": "a calculated one from the Alexandria database", "space_group": "C2/m", "cell": {"a": 15.621, "b": 4.009, "c": 6.641, "beta": 105.56}, "sites": [["Mg", "2a", 0, 0, 0], ["Au", "4i", 0.0929, 0, 0.4446], ["Au", "4i", 0.1811, 0, 0.9056], ["Au", "4i", 0.3656, 0, 0.8256], ["Au", "4i", 0.4589, 0, 0.2703], ["Ge", "4i", 0.286, 0, 0.36]]}}, "values": {"formation_energy_eV_per_atom": -0.061, "energy_above_hull_meV_per_atom": 93, "cohesive_energy_eV_per_atom": 3.41, "band_gap_eV": 0.0, "states_at_fermi_level_per_eV_per_atom": 0.33, "unenhanced_sommerfeld_coefficient_mJ_per_K2_per_mol_of_atoms": 0.78, "density_g_per_cm3": 14.36, "volume_Å3_per_atom": 18.35, "magnetic_order": "none", "formation_energy_with_spin_orbit_eV_per_atom": -0.064, "band_gap_with_spin_orbit_eV": 0.0, "states_at_fermi_level_with_spin_orbit_per_eV_per_atom": 0.33, "dimensions_of_bonding": 3, "is_polar": false, "nearest_neighbours_Å": {"Au–Ge": 2.56, "Au–Au": 2.78, "Mg–Au": 2.84}, "neighbours": {"Mg": "12 Au at 2.84 to 3.07 Å [cuboctahedron]", "Au1": "3 Ge (1 at 2.63 and 2 at 2.70 Å), 5 Au (2 at 2.79, 2 at 2.87 and 1 at 3.00 Å) and 1 Mg at 2.95 Å", "Au2": "2 Ge at 2.56 Å, 6 Au at 2.78 to 3.06 Å and 1 Mg at 3.07 Å", "Au3": "7 Au at 2.78 to 3.11 Å, 2 Mg at 2.84 Å and 2 Ge at 3.11 Å", "Au4": "7 Au at 2.79 to 3.11 Å, 2 Mg at 2.85 Å and 1 Ge at 3.31 Å", "Ge": "8 Au (5 at 2.56 to 2.70 and 3 at 3.11 to 3.31 Å) and 2 Ge at 3.21 Å"}, "shortest_distances_of_other_pairs_Å": {"Mg–Mg": 3.72}, "lowest_mixture_of_other_formulas": [{"formula": "MgAu10", "space_group": "C2/m", "share_of_atoms": 0.636, "formation_energy_eV_per_atom": -0.155, "structure_is_by_analogy": true}, {"formula": "Mg2Au9", "space_group": "C2/m", "share_of_atoms": 0.182, "formation_energy_eV_per_atom": -0.304, "structure_is_by_analogy": true}, {"formula": "Ge", "share_of_atoms": 0.182}], "energy_above_that_mixture_meV_per_atom": 93}, "notes_on_the_results": {"notes": ["The crystal's relaxation moved far from the starting structure.", "Started from a learned potential's guess instead, DFT relaxes the crystal into another form, which isn't clearly lower.", "No lower state came from starting with parallel spins."]}, "run_times": {"relaxation_and_ground_state": ["The learned potential PET-MAD, first guess at the structure, which DFT may not use (11 atoms): 20 s on 4 vCPUs (AMD EPYC).", "r²SCAN single point, 5 runs (11 atoms): from 14 s (48 k-points, spin-polarised) to 22 s (200 k-points, light settings) on 4 vCPUs, summing to 85 s.", "r²SCAN single point, 12 runs: from 7 s (11 atoms, 160 k-points, spin-polarised, light settings) to 35 s (22 atoms, 96 k-points, spin-polarised, light settings) on 16 vCPUs, summing to 3.2 min.", "r²SCAN relaxation, 8 runs (11 atoms): from 5 s (80 k-points, 2 steps) to 39 s (540 k-points, 7 steps) on 16 vCPUs, summing to 3.3 min.", "r²SCAN single point with band energies (11 atoms, 240 k-points, bands at 333 k-points): 20 s on 16 vCPUs (AMD EPYC).", "r²SCAN single point with density of states (11 atoms, 96 k-points, 768-point k-mesh for the density of states): 15 s on 16 vCPUs (Intel Xeon).", "r²SCAN+SOC single point with density of states (11 atoms, 96 k-points, 768-point k-mesh for the density of states): 45 s on 16 vCPUs (AMD EPYC).", "Together these used 2.2 vCPU-hours."]}}